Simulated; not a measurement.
{"formula": "Ca3SbBO3", "space_group": "P6_3/mmc", "property": "point defect", "of": {"defect": "Te on Sb's site"}, "method": {"name": "HSE06 supercell at one k-point, with the atoms held where r²SCAN left them after a search in PBEsol, and corrected for its size", "program": "VASP 6.6.1, with our DFT code for the band gap and the permittivities, and pydefect 0.10.1 for the correction"}, "notes": ["Charges from +1 to −1 were calculated, in a supercell of 64 atoms whose images lie 10.3 Å apart. There, at one mean-value k-point, away from Γ, VASP relaxed eleven defect structures with PBEsol, and then, with r²SCAN, the best at each charge that the defect held. A relaxation stops, often at its first step in the second functional, once it is predicted to gain under 4 meV more in the first or 8 meV in the second, and that gain is counted. One that runs out of steps may have up to 50 meV left. The size correction (after Kumagai and Oba) uses a static permittivity of 10.0 to 13.8 by axis.", "Only the nearest neighbours are listed, so longer bonds may be left out.", "The remaining notes are on the crystal's structure and ground state.", "The gap in r²SCAN is typically 20 to 30% too narrow, by our tests.", "With spin–orbit coupling a gap in r²SCAN is usually too narrow, so it needn't be nearer the real one than the gap without."], "caution": "Some of these results are doubtful; see the notes after them.", "values": {"host_band_gap_eV": 2.89, "stable_charges": [1, 0], "transition_levels": [{"charges": "+1/0", "above_valence_band_eV": 2.77, "below_conduction_band_eV": 0.12}]}, "structure": {"cell": {"a": 5.132, "c": 12.781}, "sites": [["Ca", "2b", 0, 0, 0.25], ["Ca", "4f", "1/3", "2/3", 0.6135], ["Sb", "2a", 0, 0, 0], ["B", "2c", "1/3", "2/3", 0.25], ["O", "6h", 0.4879, 0.9758, 0.25]], "relaxed_in": "r²SCAN", "starting_structure": "a calculated one, made by putting other elements into a structure from the Materials Project or the Crystallography Open Database and relaxing it with the learned potential PET-OMat"}, "ground_state": {"method": "r²SCAN", "program": "our DFT code", "energy_above_hull_meV_per_atom": 0, "magnetic_order": "none"}, "notes_on_the_results": {"notes": ["VASP then ran HSE06 on three of the defect's structures and on the perfect cell, with the atoms held. Those are the states that were stable in r²SCAN or might become so, and the hybrid hasn't tested any other charge. The valence-band top is the perfect cell's highest level, moved by r²SCAN's step from its k-point to the true top, and the gap of 2.9 eV is HSE06's by our DFT code. These values leave out spin–orbit coupling, which narrows the ground state's gap by 0.16 eV.", "As the Fermi level rises through the gap, the defect's charge goes from +1 to 0. (+1/0) lies 2.77 eV above the valence-band top and 0.12 eV below the conduction-band bottom. No negative state was found to be stable in the gap (though the crossing (0/−1) lies only 0.20 eV inside the conduction band).", "Counting from the valence-band top, the study from r²SCAN's energies, in the same gap, has (+1/0) at 2.62 eV.", "At a charge of +1, it has 8 Ca at 3.22 to 3.38 Å, where Sb had 8 Ca at 3.20 to 3.30 Å. At a charge of 0, with one unpaired electron and 64% of the atoms' spin on six Ca, it has 8 Ca at 3.20 to 3.35 Å, where Sb had 8 Ca at 3.20 to 3.30 Å.", "HSE06 often makes so wide a gap too narrow, by a few tenths of an eV or, in the widest, by over 2 eV, so levels may lie further from one edge or both than is given, and one just inside the true gap may be missed."], "on_the_method": {"known_error": "Twenty donors' levels were 0.13 eV from measured ones on average, but the eight deeper than 0.1 eV were 0.3 off and the worst 1.2."}}, "run_times": {"this_property": ["Our DFT code, r²SCAN single point (16 atoms, 50 k-points): 10 s on 4 vCPUs (Intel Xeon).", "Our DFT code, HSE06 single point with band energies (16 atoms, 50 k-points, bands at 1 k-point): 49 s on 16 vCPUs (Intel Xeon).", "Our DFT code, r²SCAN single point with band energies (16 atoms, 108 k-points, bands at 4 k-points): 16 s on 4 vCPUs (Intel Xeon).", "Our DFT code, r²SCAN DFPT Γ-point phonons, permittivity and Born charges with their ground state (16 atoms, 81 k-points, further k-points of its own for the field's response): 46 s on 16 vCPUs (AMD EPYC).", "pydefect, finite-size charge corrections, 16 runs: 2 to 3 s each on 4 vCPUs (Intel Xeon), summing to 36 s.", "Its runs, timed or not, include those on the perfect crystal, and the semilocal search for the defect's structures."]}}